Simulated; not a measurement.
{"formula": "ZnSiP", "space_group": "C2/m", "property": "Seebeck coefficient against doping and temperature", "of": {"carriers": "holes"}, "method": {"name": "Boltzmann equation at a constant relaxation time, on HSE06's bands with spin–orbit coupling", "program": "The DFT code and BoltzTraP2 26.3.1", "known_error": "In our tests on five undoped semimetals at 300 K, it had the wrong sign in two, and missed the measured coefficients by 8 to 79 μV/K, while it gave another, Fe₂VAl, a false gap of about 1 eV. In later tests with the DFT code on ScAs and WSi₂, whose bands overlap by over 1 eV, it had the right signs, and missed their small coefficients by up to 7 μV/K. In our tests on 16 doped crystals with gaps under 1 eV in r²SCAN, it missed 66 measured coefficients by 20 μV/K in the median, and nine in ten by under 70. Our tests had bands that were fitted to HSE06's levels at fewer k-points. Our checks add no k-points between the lines that a note describes, so a value can occasionally be off by several times what they show, above all where many bands cross near an edge, as in a supercell."}, "notes": ["The undoped values hang on the gap, and the coefficient above all on the assumption that electrons and holes have the same relaxation time. At 300 K they hold only for a perfect crystal, since a real one's defects can outnumber so few carriers.", "Each mass is that of one parabolic band with as many holes and the same conductivity or Seebeck coefficient. Those are of the holes alone, and count the undoped crystal's own among them.", "The values without an axis are for grains of all orientations side by side. In so low a symmetry the axes are the conductivity's principal ones, which are found anew at each doping and temperature.", "While one sign of carrier conducts, the coefficient depends on how the relaxation time changes with energy, and not on its length. The second set of values has scattering in proportion to the density of states, which in doped crystals missed measurements by more, nearly always falling short, and sometimes had the wrong sign.", "Doping only moves the Fermi level in the static crystal's bands, which is crude at 10²¹ per cm³. Phonon drag and polarons are left out, and whether the crystal can be so doped or so heated isn't calculated."], "caution": "Some of these results are doubtful; see the notes after them.", "values": {"net_doping_per_cm3": [1e+18, 1e+19, 1e+20, 1e+21], "seebeck_coefficient_microvolt_per_K": {"300 K": [386, 197, 61, null], "600 K": [224, 280, 119, null], "900 K": [-16, 218, 170, 74]}, "seebeck_coefficient_with_scattering_by_density_of_states_microvolt_per_K": {"300 K": [338, 152, 28, null], "600 K": [151, 223, 64, null], "900 K": [-46, 146, 98, 31]}, "seebeck_coefficient_by_axis_microvolt_per_K": {"best conducting": {"300 K": [384, 195, 58, null], "600 K": [238, 275, 111, null], "900 K": [-1, 217, 157, 67]}, "second": {"300 K": [387, 198, 65, null], "600 K": [212, 286, 129, null], "900 K": [-13, 232, 183, 82]}, "third": {"300 K": [404, 215, 82, null], "600 K": [136, 314, 163, null], "900 K": [-133, 173, 228, 80]}}, "conductivity_over_relaxation_time_1e18_per_ohm_m_s": {"300 K": [0.1, 1.0, 8.4, null], "600 K": [0.16, 0.92, 7.9, null], "900 K": [0.75, 1.1, 7.4, 53]}, "conductivity_over_relaxation_time_by_axis_1e18_per_ohm_m_s": {"best conducting": {"300 K": [0.22, 2.1, 17, null], "600 K": [0.31, 1.8, 15, null], "900 K": [1.4, 2.0, 14, 79]}, "second": {"300 K": [0.087, 0.85, 7.3, null], "600 K": [0.13, 0.78, 7.0, null], "900 K": [0.66, 0.94, 6.8, 60]}, "third": {"300 K": [0.012, 0.12, 1.3, null], "600 K": [0.027, 0.13, 1.4, null], "900 K": [0.19, 0.22, 1.6, 19]}}, "undoped_seebeck_coefficient_microvolt_per_K": {"300 K": -58, "600 K": -50, "900 K": -58}, "undoped_seebeck_coefficient_with_scattering_by_density_of_states_microvolt_per_K": {"300 K": -98, "600 K": -100, "900 K": -77}, "undoped_seebeck_coefficient_by_axis_microvolt_per_K": {"best conducting": {"300 K": -8, "600 K": -27, "900 K": -42}, "second": {"300 K": -170, "600 K": -95, "900 K": -56}, "third": {"300 K": -4, "600 K": -68, "900 K": -174}}, "undoped_conductivity_over_relaxation_time_1e18_per_ohm_m_s": {"300 K": 0.0015, "600 K": 0.13, "900 K": 0.75}, "undoped_conductivity_over_relaxation_time_by_axis_1e18_per_ohm_m_s": {"best conducting": {"300 K": 0.0029, "600 K": 0.25, "900 K": 1.4}, "second": {"300 K": 0.0014, "600 K": 0.12, "900 K": 0.66}, "third": {"300 K": 0.00022, "600 K": 0.024, "900 K": 0.2}}, "undoped_carriers_of_each_sign_per_cm3": {"300 K": 6600000000000000.0, "600 K": 6.3e+17, "900 K": 4e+18}, "fermi_level_below_the_valence_band_top_eV": {"300 K": [-0.05, 0.02, 0.16, null], "600 K": [-0.15, -0.04, 0.14, null], "900 K": [-0.18, -0.1, 0.11, 0.5]}, "conductivity_mass_in_electron_masses": {"300 K": [0.27, 0.28, 0.33, null], "600 K": [0.31, 0.31, 0.36, null], "900 K": [0.35, 0.35, 0.38, 0.54]}, "seebeck_mass_in_electron_masses": {"300 K": [0.43, 0.43, 0.45, null], "600 K": [0.45, 0.45, 0.48, null], "900 K": [0.49, 0.49, 0.53, 0.85]}, "highest_power_factor_over_relaxation_time_1e10_W_per_m_K2_s": {"300 K": 4.5, "600 K": 15, "900 K": 30}, "doping_at_that_power_factor_per_cm3": {"300 K": 8e+20, "600 K": 8e+20, "900 K": 8e+20}, "seebeck_coefficient_at_that_power_factor_microvolt_per_K": {"300 K": 32, "600 K": 58, "900 K": 83}, "with_a_coefficient_of_at_least_100_microvolt_per_K": {"highest_power_factor_over_relaxation_time_1e10_W_per_m_K2_s": {"300 K": 4.3, "600 K": 11, "900 K": 28}, "doping_at_that_power_factor_per_cm3": {"300 K": 2e+19, "600 K": 8e+19, "900 K": 5e+20}, "seebeck_coefficient_at_that_power_factor_microvolt_per_K": {"300 K": 144, "600 K": 132, "900 K": 100}}, "gap_of_these_bands_eV": 0.37}, "structure": {"cell": {"a": 6.875, "b": 3.97, "c": 8.817, "beta": 108}, "sites": [["Zn", "4i", 0.166, 0, 0.3631], ["Si", "4i", 0.3151, 0, 0.955], ["P", "4i", 0.1859, 0, 0.6851]], "relaxed_in": "r²SCAN", "starting_structure": "a calculated one from the Alexandria database"}, "ground_state": {"method": "r²SCAN", "program": "dft", "energy_above_hull_meV_per_atom": 67, "magnetic_order": "none"}, "notes_on_the_results": {"notes": ["HSE06's levels were calculated at every k-point. A rough fit to them, from r²SCAN's bands, served only to choose the first of those k-points.", "The bands have a gap of 0.37 eV, against next to no gap or overlap in r²SCAN with spin–orbit coupling.", "Within 0.3 eV of their top, the valence bands have maxima at the zone-boundary point k = (0, 0, 0.5) (one valley). Here k is in the reciprocal axes of the conventional cell. Valleys with a barrier of under 15 meV between them count as one. Where two bands cross, the interpolation can make the crossing look like a valley.", "The sums count the calculated bands' states within 1.2 eV of the band edges, with BoltzTraP2's limit on the Fermi function's argument (fd._FD_XMAX) set to 60. For the second set, our script finds the mean squared velocity at each energy in bins of 0.005 meV, on up to eight randomly shifted k-meshes.", "BoltzTraP2 interpolated the bands from 1,378 k-points that symmetry leaves distinct, and misses further points near the edges by about 1 meV. The crystal's lattice planes lie up to 8.4 Å apart, so each k-point near a band edge was put on a line of 12 across the zone, at right angles to those planes. As a check, the sums were repeated with lines of half as many, and with a Fourier series that is smoother from one line to the next, each time with other random shifts. That changes the given tables of Seebeck coefficients and conductivities by 2% or less, with a coefficient's size taken as at least 86 μV/K and at most 500.", "If the real crystal has a gap, even HSE06 may leave it too narrow or closed, since the structure was relaxed without one, which can move the bonds that set it.", "The undoped crystal's own electrons and holes change the coefficient by 10 μV/K or more up to 10¹⁸ per cm³ at 600 K and up to 10¹⁹ at 900 K, and the second set's often at heavier doping and lower temperature too. Those values, of which some even have their sign reversed, hang on the gap, and on giving electrons and holes the same relaxation time.", "A null Seebeck coefficient at one doping is where the Fermi level would lie over 0.5 eV beyond the gap, which wasn't calculated.", "The highest power factor is sought among the dopings of 10¹⁷ to 10²¹ per cm³ that give the coefficient the carriers' own sign, and leave the Fermi level within 0.5 eV of the gap. At 300, 600 and 900 K its coefficient is under 100 μV/K in size, so the carriers' own conduction of heat would leave a poor thermoelectric.", "The remaining notes are on the crystal's structure and ground state.", "The ground state's bands, in r²SCAN, touch or overlap only slightly, and that functional can close a real gap."]}, "run_times": {"this_property": ["r²SCAN+SOC single point with band energies, 5 runs (6 atoms, 180 k-points): from 4 s (bands at 13 k-points) to 34 s (bands at 260 k-points) on 16 vCPUs (Intel Xeon), summing to 87 s.", "Gaussian-process model of a hybrid's correction to the bands, 3 runs: 1 to 2 s each on 4 vCPUs (AMD EPYC), summing to 4 s.", "HSE06+SOC single point with band energies, 2 runs (6 atoms, 81 k-points, light settings): 27 s (bands at 20 k-points) and 68 s (bands at 27 k-points) on 16 vCPUs (Intel Xeon).", "HSE06+SOC single point with band energies, 7 runs (6 atoms, 81 k-points, light settings): from 61 s (bands at 12 k-points) to 12 min (bands at 267 k-points) on 16 vCPUs (Intel Xeon), summing to 40 min.", "BoltzTraP2, band interpolation and Boltzmann transport, 3 runs (6 atoms, 6 bands): from 19 s to 26 s (both of those: 1,378 irreducible k-points) on 4 vCPUs (Intel Xeon), summing to 67 s.", "BoltzTraP2, band interpolation and search for valleys (6 atoms, 6 bands, 577 irreducible k-points): 9 s on 4 vCPUs (Intel Xeon).", "Together these used 11 vCPU-hours."]}}